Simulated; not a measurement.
{"formula": "Nd3MnAlS7", "space_group": "P6_3", "property": "surface energy and band edges", "of": {"face": "(1 0 -1 0)", "termination": "half a plane of Mn, with 2 S at 0.84 Å beneath it as cut"}, "method": {"name": "r²SCAN on a slab, with HSE06 for the band edges that are marked so", "program": "our DFT code", "known_error": "Magnets with a gap are untested, and on ten faces of other crystals ionisation energies were on average 0.8 eV too low in r²SCAN and 0.4 eV off in HSE06, and up to 1.7 and 1.1 too low."}, "notes": ["The slab was started in the crystal's magnetic order, and no other was tried at the face.", "The band edges are the crystal's own, and leave out the face's states in the gap.", "The moments are sizes, for each element's outermost atoms, however deep those lie. Each is within a sphere whose radius is about 0.4 of its atom's shortest bond, so a change in that bond at the face changes the value by that alone.", "The cut leaves half of one plane on each side, and a face that ends in a whole plane can have very different values.", "The slab's atoms weren't shaken in DFT, so any distortion that orders the orbitals at the face may have been missed. In our tests with a U on six faces whose ions have a choice of orbitals, shaking lowered two surface energies, by 12 and 23%.", "The band edges leave out the 4f levels of Nd, which may really lie in the gap and set the ionisation energy or the affinity.", "The slab is bare and stoichiometric. A learned potential (PET-OMat) chose its cut and starting positions, from which r²SCAN relaxed it, with its middle held. A reconstruction may have been missed.", "The remaining notes are on the crystal's structure and ground state.", "Nd is calculated as trivalent, with its 4f electrons held in the core, so their moment and levels are left out. Its PAW file is pslibrary's, regenerated with an added f projector that was set by agreement with VASP.", "r²SCAN can choose the wrong magnetic order, or give one to a crystal that really has none."], "caution": "The crystal's structure or ground state is in some doubt; see the notes after the results.", "structure": {"cell": {"a": 10.009, "c": 6.146}, "sites": [["Nd", "6c", 0.1466, 0.3774, 0], ["Mn", "2a", 0, 0, 0.3016], ["Al", "2b", "1/3", "2/3", 0.4213], ["S", "2b", "1/3", "2/3", 0.783], ["S", "6c", 0.0951, 0.2373, 0.565], ["S", "6c", 0.0981, 0.5776, 0.2735]], "relaxed_in": "r²SCAN", "starting_structure": "a calculated one from the Materials Project", "slab": {"atoms": 72, "thickness_A": 26.0, "surface_cell": {"a": 6.15, "b": 10.01, "gamma": 90.0}}}, "values": {"surface_energy_J_per_m2": 0.75, "ionisation_energy_eV": 4.92, "electron_affinity_eV": 2.99, "ionisation_energy_hse06_eV": 5.45, "electron_affinity_hse06_eV": 2.57, "gap_at_face_eV": 1.8, "empty_surface_states_below_conduction_bottom_eV": 0.13, "tensile_surface_stress_averaged_over_directions_N_per_m": -0.2, "outer_atoms_move_out_from_slab_middle_A": {"Mn": -0.4}, "moment_within_spheres_of_topmost_atoms_μB": {"Mn": 3.95}, "their_moment_within_spheres_in_the_crystal_μB": {"Mn": 4.22}}, "ground_state": {"method": "r²SCAN", "program": "our DFT code", "energy_above_hull_meV_per_atom": 0, "magnetic_order_without_4f_moments": "antiferromagnetic"}, "notes_on_the_results": {"notes": ["The cut breaks 9.8 Mn–S (2.53 to 2.63 Å) and 9.8 Nd–S (2.89 to 3.04 Å) bonds per nm², besides 3.3 Mn–Mn (3.07 Å) contacts, for the two new faces together.", "The remaining notes are on the crystal's structure and ground state.", "Without a U, the gap in r²SCAN of a compound with moments on an open d shell can be several times too narrow."]}, "run_times": {"this_property": ["The learned potential PET-OMat, first guess at the structure, which DFT may not use (24 atoms): 12 s on 4 vCPUs (AMD EPYC).", "The learned potential PET-OMat, screening and relaxations of candidate slabs, 6 runs: from 72 s (at most 96 atoms, 1 face) to 6.6 min (at most 96 atoms, 13 faces) on 16 vCPUs (AMD EPYC), summing to 16 min.", "Our DFT code, r²SCAN single point, 21 runs (spin-polarised): from 23 s (24 atoms, 28 k-points) to 24 min (96 atoms, 30 k-points, cell with vacuum) on 16 vCPUs (AMD EPYC), summing to 81 min.", "Our DFT code, r²SCAN single point, 3 runs (24 atoms, spin-polarised): from 22 s (16 k-points) to 47 s (24 k-points) on 4 vCPUs (AMD EPYC), summing to 1.7 min.", "Our DFT code, r²SCAN relaxation in a fixed cell, 6 runs (spin-polarised, cell with vacuum): from 53 s (48 atoms, 6 k-points, 6 steps) to 4.4 min (96 atoms, 6 k-points, 7 steps) on 16 vCPUs (AMD EPYC), summing to 15 min.", "Our DFT code, r²SCAN single point with band energies, 3 runs (spin-polarised, cell with vacuum): from 2.9 min (72 atoms, 8 k-points, bands at 17 k-points) to 6.6 min (96 atoms, 8 k-points, bands at 17 k-points) on 16 vCPUs (AMD EPYC), summing to 16 min.", "Our DFT code, r²SCAN single point with band energies (24 atoms, 16 k-points, bands at 1 k-point, spin-polarised): 21 s on 4 vCPUs (AMD EPYC).", "Our DFT code, HSE06 single point with band energies (24 atoms, 16 k-points, bands at 2 k-points, spin-polarised): 7.1 min on 16 vCPUs (AMD EPYC).", "Our DFT code, HSE06 single point (48 atoms, 4 k-points, spin-polarised, cell with vacuum): 47 min on 16 vCPUs (AMD EPYC).", "Our DFT code, HSE06 single point (72 atoms, 2 k-points, spin-polarised, cell with vacuum): 38 min on 32 vCPUs (AMD EPYC).", "Our DFT code, HSE06 single point, unfinished (72 atoms, 4 k-points, spin-polarised, cell with vacuum): 5.0 h on 32 vCPUs (AMD EPYC).", "Together these used 229 vCPU-hours.", "These runs were for 6 cuts of its faces together."]}}